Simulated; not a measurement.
{"formula": "BaLu2O4", "space_group": "Pnma", "property": "point defect", "of": {"defect": "Ce on Lu's site", "site": ["Lu", "4c", 0.0724, 0.25, 0.3897]}, "method": {"name": "HSE06 supercell at one k-point, with the atoms relaxed from where r²SCAN left them after a search in PBEsol, and corrected for its size, with r²SCAN's changes of energy in a larger supercell of 168 atoms", "program": "VASP 6.6.1, with our DFT code for the band gap and the permittivities, and pydefect 0.10.1 for the correction", "known_error": "Levels of a 4f shell weren't checked against measurement, but in r²SCAN Eu's lay 1.1 and 2.9 eV nearer the valence band, in two crystals, than an empirical model of spectra puts them; those tests had no larger supercell and no relaxation in the hybrid."}, "notes": ["Where Ce has a partly filled d or f shell, its levels are less sure, since its starting structures and spins come from semilocal functionals, and a hybrid too can misplace such a shell. Spin–orbit coupling is left out, though it is strong in the f shell of Ce.", "Only the nearest neighbours are listed, so longer bonds may be left out. An element's sites are numbered in the order in which the structure lists them.", "The remaining notes are on the crystal's structure and ground state.", "The gap in r²SCAN is typically 20 to 30% too narrow, by our tests."], "caution": "Some of these results are doubtful; see the notes after them.", "structure": {"cell": {"a": 10.299, "b": 3.379, "c": 11.93}, "sites": [["Ba", "4c", 0.2463, 0.25, 0.1499], ["Lu", "4c", 0.0724, 0.25, 0.3897], ["Lu", "4c", 0.0782, 0.25, 0.8921], ["O", "4c", 0.07, 0.25, 0.5738], ["O", "4c", 0.2908, 0.25, 0.8461], ["O", "4c", 0.3866, 0.25, 0.5179], ["O", "4c", 0.4804, 0.25, 0.2825]], "relaxed_in": "r²SCAN", "starting_structure": "a calculated one from the Materials Project"}, "values": {"host_band_gap_eV": 4.72, "stable_charges": [1, 0], "further_charges_may_be_stable": true, "transition_levels": [{"charges": "+1/0", "above_valence_band_eV": 2.8, "below_conduction_band_eV": 1.92}], "capture_of_a_carrier": {"charge_before": 0, "captures": "hole", "zero_phonon_line_eV": 2.8, "relaxation_energy_eV": 1.13, "mean_phonon_energy_meV": 63, "huang_rhys_factor": 17.9, "classical_barrier_to_nonradiative_capture_eV": 0.62, "emission_peak_if_radiative_eV": 1.67, "emission_width_at_300_K_eV": 0.69}}, "ground_state": {"method": "r²SCAN", "program": "our DFT code", "energy_above_hull_meV_per_atom": 0, "magnetic_order": "none"}, "notes_on_the_results": {"notes": ["Charges from +1 to −3 were calculated, in a supercell of 84 atoms whose images lie 10.1 Å apart. There, at one mean-value k-point, away from Γ, VASP relaxed 47 defect structures with PBEsol, and then, with r²SCAN, the best at each charge that the defect held. A relaxation stops, often at its first step in the second functional, once it is predicted to gain under 4 meV more in the first or 8 meV in the second, and that gain is counted. One that runs out of steps may have up to 50 meV left. The size correction (after Kumagai and Oba) uses a static permittivity of 16.3 to 18.8 by axis. Each of two sites of Lu had its own search through the charges. The numbers here are for the site Lu1, on which the defect costs least in r²SCAN, to within 0.05 eV, at a charge of 0.", "VASP then relaxed the perfect cell and four of the defect's structures in HSE06, on the same lattice. The perfect cell's atoms moved by up to 0.01 Å, which gained 0.02 eV, and the defect's structures were given the same moves beforehand. The valence-band top is the perfect cell's highest level, moved by r²SCAN's step from its k-point to the true top. The gap of 4.72 eV is HSE06's by our DFT code on r²SCAN's structure, plus the 0.03 eV by which relaxing widened it at the cell's k-point.", "With r²SCAN, VASP also relaxed the states that are stable or nearly so in a larger supercell, of 168 atoms whose images lie 14.5 Å apart, and corrected them likewise. That changed their energies by −0.02 eV at +1 and −0.02 eV at 0. HSE06 wasn't run in that cell, and its energies at those charges are given the same changes.", "As the Fermi level rises through the gap, the defect's charge goes from +1 to 0. (+1/0) lies 2.80 eV above the valence-band top and 1.92 eV below the conduction-band bottom. No negative state was found to be stable in the gap.", "Counting from the valence-band top, the study from r²SCAN's energies, in HSE06's gap of 4.69 eV on r²SCAN's structure, has (+1/0) at 3.15 eV.", "At a charge of +1, it has 6 O at 2.19 to 2.26 Å, where Lu had 6 O at 2.20 to 2.28 Å. At a charge of 0, with one unpaired electron and 97% of the atoms' spin on one Ce, it has 6 O at 2.30 to 2.40 Å, where Lu had 6 O at 2.20 to 2.28 Å.", "In HSE06 some of the charge is in a band at a charge of −1, so that state is left out.", "At a charge of −1 the run of a structure that isn't among the stable ones in r²SCAN didn't finish soundly, and is left out.", "The defect's own relaxation in HSE06 gained 0.02 eV at +1 and 0.01 eV at 0.", "At a charge of 0 the defect can capture a hole from the valence-band top, which frees 2.80 eV. The atoms then move, by 1.9 amu^½ Å in mass-weighted distance, and give 1.13 eV to phonons, so the emission peaks at 1.67 eV. Of that relaxation, 0.33 eV is the correction for the cell's size, mostly for the ions' polarisation beyond it. The motion and its forces are only those within the cell. By the forces that set off that motion, the phonons' mean energy is 63 meV, and so the Huang–Rhys factor is 18. That makes the band 0.63 eV wide at half its height in the cold, and 0.69 eV at 300 K. The two states' parabolas cross 0.62 eV up, which is the classical barrier to capture without light. Any error in HSE06's gap passes into these energies. Stiff modes rule the phonons' mean energy, so the Huang–Rhys factor is a lower bound. This isn't the light of a transition within Ce's own d or f shells, which wasn't calculated. In our one test, HSE06 put the emission of C in GaN 0.6 eV too low.", "The levels on the other site are only for information, and are from r²SCAN's energies in the first supercell, counted from HSE06's valence-band top. On Lu2 it costs 0.05 eV less in mid-gap, and has (+1/0) at 3.31 eV.", "HSE06 often makes so wide a gap too narrow, by a few tenths of an eV or, in the widest, by over 2 eV, so levels may lie further from one edge or both than is given, and one just inside the true gap may be missed.", "The remaining notes are on the crystal's structure and ground state.", "Learned potentials relaxed some other structures of this formula and put them higher, and DFT didn't calculate them, so one may still be lower."]}, "run_times": {"this_property": ["Our DFT code, r²SCAN single point (28 atoms, 24 k-points): 40 s on 4 vCPUs (Intel Xeon Platinum 8259CL).", "Our DFT code, HSE06 single point with band energies (28 atoms, 12 k-points, bands at 3 k-points): 2.3 min on 16 vCPUs (AMD EPYC).", "Our DFT code, r²SCAN single point with band energies (28 atoms, 48 k-points, bands at 4 k-points): 24 s on 4 vCPUs (AMD EPYC 9R45).", "Our DFT code, r²SCAN DFPT Γ-point phonons, permittivity and Born charges with their ground state (28 atoms, 24 k-points, further k-points of its own for the field's response): 7 s on one H100 GPU.", "pydefect, finite-size charge corrections, 54 runs: 2 to 4 s each on 4 vCPUs, summing to 2.1 min.", "Its runs, timed or not, include those on the perfect crystal, and the semilocal search for the defect's structures."]}}